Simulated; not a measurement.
{"formula": "CrIrF6", "space_group": "R-3", "property": "magnetocrystalline anisotropy and orbital moments", "method": {"name": "r²SCAN with spin–orbit coupling, in the projected form, by second variation", "program": "dft", "known_error": "On insulators with first-row d³ or high-spin d⁵ ions in our tests, it missed the measured anisotropy by up to 0.35 meV per magnetic atom. On eight of those in the DFT code, second variation missed by up to 0.13 meV, which was half of that crystal's measured value, and gave the wrong sign for one with a tiny anisotropy. r²SCAN has no unique form for spins that can tilt. On 60 random magnets with small cells, in the DFT code but with older PAW data and coarser k-meshes, the spin–orbit part in its multicollinear form, which we trust less, differed from the projected form's by a median of 21%, and had the other sign for 6. In the projected form, second variation came within 10% of self-consistent runs for 56 of the 58 of those that had both."}, "notes": ["The anisotropy field is 2K/M, the magnetic hardness is √(K/μ₀M²), and the bound on the energy product is for a coercivity as large as that field.", "With so heavy an element, second variation can be a third off a self-consistent result.", "The anisotropy is for 0 K, and includes the dipolar energy. We haven't tested the orbital moments against measurements.", "The remaining notes are on the crystal's structure and ground state.", "In our tests on five chlorides and bromides, the gap in r²SCAN with a U was up to 1.5 eV too narrow. We have tested no fluoride, whose gap may be several eV too narrow.", "With spin–orbit coupling a gap in r²SCAN+U is usually too narrow, so it needn't be nearer the real one than the gap without.", "r²SCAN+U can choose the wrong magnetic order, or give one to a crystal that really has none."], "caution": "Some of these results are doubtful; see the notes after them.", "values": {"anisotropy_constant_MJ_per_m3": 0.4, "anisotropy_energy_meV_per_magnetic_atom": 0.24, "easy_axis": "c", "direction_is_clear_of_the_known_error": false, "anisotropy_field_T": 2.7, "magnetic_hardness_parameter": 1.92, "bound_on_the_energy_product_kJ_per_m3": 27, "spin_magnetisation_T": 0.37, "orbital_moments_μB": {"spins along c": {"Cr": -0.005, "Ir": 0.008}, "spins along a": {"Cr": -0.005, "Ir": 0.003}}}, "structure": {"cell": {"a": 4.917, "c": 13.553}, "sites": [["Cr", "3a", 0, 0, 0], ["Ir", "3b", 0, 0, 0.5], ["F", "18f", -0.0194, 0.3232, 0.4148]], "relaxed_in": "r²SCAN+U (U = 1 eV on Cr)", "starting_structure": "a calculated one from the Open Quantum Materials Database"}, "ground_state": {"method": "r²SCAN+U", "program": "dft", "energy_above_hull_meV_per_atom": 10, "magnetic_order": "ferromagnetic"}, "notes_on_the_results": {"notes": ["Spin–orbit coupling is added to the collinear state by second variation. In r²SCAN the spin moments within atomic spheres are Cr 2.41 μB. This calculation leaves out the U, so its moments and gap differ from the ground state's. Without spin–orbit coupling, and on a rough k-mesh, the gap is about 1.9 eV.", "The easy axis comes out as c. Spins at right angles to it, along a, cost 0.235 meV per magnetic atom more, so K = 0.399 MJ/m³, to within about 0.001 from the k-points and their smearing. In our tests on insulators semilocal functionals have missed by as much as this K, so which direction is easiest is in some doubt.", "In meV per magnetic atom, the energy along a less that along c is made of +0.239 from spin–orbit coupling in second variation and −0.003 from the dipolar fields between the atoms (without a sample's shape). Half the change in each element's spin–orbit energy is Cr +0.017, Ir +0.164, F −0.003. That splits what two elements cause together equally between them, and would add up to the first part if second order were exact.", "Orbital moments are means over a site's atoms, projected on orthogonalised (Löwdin) atomic orbitals, in second variation, and positive where parallel to the atom's spin.", "The dipolar part is summed over the spin density of the run without spin–orbit coupling. It leaves out each atom's field on itself, taking an atom to be all the points that lie nearest to it.", "In its projected form, r²SCAN sees the spin density only along the direction that is being tested, so a tilt of the spins away from that direction has no exchange field.", "The finest k-mesh has 800 points, with a smearing of 0.05 eV. The directions are compared by their free energies at that smearing. The PAW data and the cutoff, of 627 eV, are the defaults of the DFT code."]}, "run_times": {"this_property": ["r²SCAN single point (8 atoms, 100 k-points, spin-polarised): 14 s on 4 vCPUs (Intel Xeon).", "NumPy and SciPy, dipolar sum over the spin density: 5 s on 4 vCPUs (Intel Xeon).", "r²SCAN single point with force-theorem magnetic anisotropy, continued from the converged state (8 atoms, 100 k-points, 800-point k-mesh for the non-self-consistent bands, spin-polarised): 89 s on 4 vCPUs (Intel Xeon).", "Together these used 7.2 vCPU-minutes."]}}